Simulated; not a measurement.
{"formula": "Rb6SrBr8", "space_group": "R-3", "property": "orbital make-up of the electronic states", "method": {"name": "r²SCAN+rVV10, with Löwdin's projections of the states", "program": "our DFT code", "known_error": "In our tests on 61 crystals, our DFT code and VASP agreed within 0.05 eV on a centre and 1 point on a share nine times in ten, but another choice of orbitals often changes a share by 10 to 60% of itself, and typically moves a centre by 0.1 eV, or by 0.3 for an early metal's d and 0.7 for a metal's p."}, "notes": ["Our DFT code projects the states on free atoms' orbitals, made orthogonal by Löwdin's method, and our own script averages over energy, so counts and shares are approximate.", "A shell's centre is the mean energy of the middle 80% of its filled states, over all its element's atoms, and its marks are the means around their 10% and 90% points. Its count includes its share of the bonds, so a formally empty shell has one too.", "Energies are from the valence-band top, and states are counted down to −17 eV. A shell may have gaps between its marks, so its centre is a mean and needn't be a level. Weight in a distant band can pull a mark far out, and the centre too.", "The shares of the highest filled and the lowest empty state are means over any states that are degenerate with them. Those within 0.3 eV can differ, since a flatter band nearby can outweigh that state.", "The empty d shell of Sr is projected on for the shares, and not for the counts.", "The d shell of Sr is wide enough to take in part of the neighbours' states, so its weight in the filled states can be too high.", "These states are calculated without spin–orbit coupling, which would split Br 4p and Rb 4p.", "The remaining notes are on the crystal's structure and ground state.", "The gap of a halide in r²SCAN+rVV10 is typically 25 to 35% too narrow, by our tests."], "caution": "Some of these results are doubtful; see the notes after them.", "values": {"filled_shells": {"Rb 4p": {"electrons_per_atom": 6.0, "centre_eV": -9.08, "lower_mark_eV": -9.3, "upper_mark_eV": -9.0}, "Br 4p": {"electrons_per_atom": 5.8, "centre_eV": -0.76, "lower_mark_eV": -1.4, "upper_mark_eV": -0.1}}, "shares_within_0.3_eV_of_the_valence_band_top_percent": {"Br 4p": 97, "the rest": 2}, "shares_within_0.3_eV_of_the_conduction_band_bottom_percent": {"Br 4p": 2, "the rest": 98}, "shares_of_the_highest_filled_state_percent": {"Br 4p": 98, "the rest": 2}, "shares_of_the_lowest_empty_state_percent": {"the rest": 100}}, "structure": {"cell": {"a": 9.983, "c": 20}, "sites": [["Rb", "18f", 0.0155, 0.4056, 0.9201], ["Sr", "3a", 0, 0, 0], ["Br", "6c", 0, 0, 0.3415], ["Br", "18f", 0.0083, 0.2548, 0.0855]], "relaxed_in": "r²SCAN+rVV10", "starting_structure": "a calculated one from the Alexandria database"}, "ground_state": {"method": "r²SCAN+rVV10", "program": "our DFT code", "energy_above_hull_meV_per_atom": 26, "magnetic_order": "none"}, "notes_on_the_results": {"notes": ["The highest energy at which Rb 4p holds most of the states is −8.93 eV, and the next band begins 7.15 eV above that.", "The rest of the states lies in shells that aren't named, such as most elements' outer s, or in no orbital, as between the atoms. At the conduction-band bottom it is so large that the named shells are a poor description. Most metals' empty p shells aren't projected on, so their neighbours' counts and shares take in part of that weight."]}, "run_times": {"this_property": ["Our DFT code, r²SCAN+rVV10 single point with density of states, 2 runs (15 atoms, 4×4×4 k-mesh, 7×7×7 k-mesh for the density of states): 46 to 49 s each on 16 vCPUs (Intel Xeon).", "Of these, the runs added for the analysis of the shells (methods run: r²SCAN+rVV10) used 13 vCPU-minutes.", "Of these, the runs added for the analysis of the band edges (methods run: r²SCAN+rVV10) used 12 vCPU-minutes.", "A calculation may also rest on runs that weren't added for it."]}}